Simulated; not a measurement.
{"formula": "AuSbSe", "space_group": "Pca2_1", "property": "relaxed structure and formation energy", "method": {"name": "r²SCAN+rVV10", "program": "dft", "known_error": "On layered crystals in our tests, it missed measured formation enthalpies by 0.08 eV per atom and volumes by 1.9% on average. Its competing phases and elements may have used any of our builds. Put on one zero, their energies agreed within 0.13 meV per atom in nine of ten, but about one magnetic run in fifty ended in another state."}, "notes": ["A learned potential took the relaxation's first steps, and DFT finished it. No distortion of lower symmetry was looked for, except any that an order of spins or orbitals brings, so the crystal may be unstable against one.", "The values with spin–orbit coupling rest on a further run, with no atom moved. All the others leave it out.", "The hull is built from a list of measured and predicted phases of these elements, in the same method. Most of those were relaxed by a learned potential and then loosely by DFT, which in a few left the potential's cell as it was.", "In our tests the cohesive energies of 22 transition metals missed by 0.4 eV per atom on average, and a compound carries its elements' errors in proportion.", "The formation energy is relative to fcc Au, rhombohedral Sb and trigonal Se.", "Without spin–orbit coupling, a narrow gap in r²SCAN+rVV10 of a compound of Sb, Te, Hg or Tl can be too wide as well as too narrow."], "caution": "Some of these results are doubtful; see the notes after them.", "values": {"formation_energy_eV_per_atom": -0.139, "energy_above_hull_meV_per_atom": 31, "cohesive_energy_eV_per_atom": 3.24, "band_gap_eV": 0.4, "gap_is_direct": false, "least_direct_gap_eV": 0.67, "density_g_per_cm3": 8.46, "volume_Å3_per_atom": 26.03, "magnetic_order": "none", "formation_energy_with_spin_orbit_eV_per_atom": -0.14, "band_gap_with_spin_orbit_eV": 0.37, "least_direct_gap_with_spin_orbit_eV": 0.6, "dimensions_of_bonding": 2, "is_polar": true, "nearest_neighbours_Å": {"Au–Se": 2.58, "Sb–Se": 2.6}, "neighbours": {"Au": "2 Se at 2.58 and 2.59 Å and 2 Sb at 2.64 and 2.66 Å [AuSe₂Sb₂ square, angles 85 to 95°; 1 more Se at 3.51 Å]", "Sb": "1 Se at 2.60 Å and 2 Au at 2.64 and 2.66 Å [2 more Se at 3.56 Å]", "Se": "2 Au at 2.58 and 2.59 Å and 1 Sb at 2.60 Å [SeAu₂Sb trigonal pyramid]"}, "shortest_distances_of_other_pairs_Å": {"Sb–Sb": 3.84}, "lowest_mixture_of_other_formulas": [{"formula": "Sb2Se3", "space_group": "Pnma", "share_of_atoms": 0.556, "formation_energy_eV_per_atom": -0.289, "structure_is_from": "the Materials Project"}, {"formula": "Au", "share_of_atoms": 0.278}, {"formula": "AuSb2", "space_group": "Pa-3", "share_of_atoms": 0.167, "formation_energy_eV_per_atom": -0.055, "structure_is_from": "the Materials Project"}], "energy_above_that_mixture_meV_per_atom": 31}, "structure": {"cell": {"a": 8.351, "b": 6.231, "c": 6.003}, "sites": [["Au", "4a", 0.0037, 0.2469, 0], ["Sb", "4a", 0.1064, 0.3674, 0.4002], ["Se", "4a", 0.1006, 0.8681, 0.1133]], "relaxed_in": "r²SCAN+rVV10", "before_relaxation": {"source": "a calculated one from the Alexandria database", "space_group": "Pca2_1", "cell": {"a": 8.759, "b": 6.312, "c": 6.061}, "sites": [["Au", "4a", 0.006, 0.2465, 0], ["Sb", "4a", 0.1048, 0.3694, 0.4013], ["Se", "4a", 0.0954, 0.8662, 0.1131]]}}, "notes_on_the_results": {"notes": ["With a gap as narrow as this crystal's, r²SCAN+rVV10 can put the wrong valley lowest, as it does in Ge.", "The strongest bonds, judged by their lengths, form layers, and the shortest contact between those is Au–Sb at 3.40 Å.", "Another structure of this formula, one built by analogy with a form of AuSbTe, in space group C2/c, lies 30 meV per atom below the crystal. That structure has a formation energy of −0.169 eV per atom and 24.5 Å³ per atom, and is listed with 12 atoms in its primitive cell. On its own mesh of k-points, that structure's gap is 0.2 eV in r²SCAN+rVV10 (a full calculation, which looks between those k-points, may find it up to 1 eV narrower, or closed).", "The relaxed crystal is itself among the listed phases, one from Alexandria.", "No moments survive from a start with parallel spins.", "The band gap is indirect, from a point near k = (0, 0, 0.3) to a point near k = (0, 0.48, 0.29). The least direct gap lies at a point near k = (0, 0.4, 0.29). Here k is in the reciprocal axes of the conventional cell."]}, "run_times": {"relaxation_and_ground_state": ["The learned potential PET-MAD, first guess at the structure, which DFT may not use (12 atoms): 14 s on 4 vCPUs (Intel Xeon).", "r²SCAN+rVV10 single point, 3 runs (12 atoms): from 23 s (36 k-points) to 52 s (192 k-points) on 4 vCPUs (Intel Xeon), summing to 2.0 min.", "r²SCAN+rVV10 relaxation (12 atoms, 72 k-points, 8 steps): 53 s on 4 vCPUs (Intel Xeon 6975P-C).", "r²SCAN+rVV10 relaxation (12 atoms, 108 k-points, 2 steps): 9 s on 16 vCPUs (AMD EPYC).", "r²SCAN+rVV10 single point with band energies, 3 runs (12 atoms, 72 k-points): from 45 s (bands at 35 k-points) to 2.4 min (bands at 104 k-points) on 4 vCPUs (Intel Xeon), summing to 4.1 min.", "r²SCAN+rVV10+SOC single point with band energies (12 atoms, 36 k-points, bands at 16 k-points): 36 s on 4 vCPUs (AMD EPYC 9R45).", "Together these used 34 vCPU-minutes."]}}